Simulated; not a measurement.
{"formula": "NbWIr2", "space_group": "P4/mmm", "property": "Bader charges", "method": {"name": "r²SCAN, with Bader's analysis of the density", "program": "our DFT code", "known_error": "In our tests on over 100 crystals, our DFT code's and VASP's mean charges of an element differed by 0.01 e in the median, and by about 0.3 e at most, in perchlorates, where our DFT code's match a calculation with all the electrons."}, "notes": ["A Bader charge is not an oxidation state: in a salt it's usually smaller, and in an alloy it also counts how the atoms share the space.", "Our own script averages the atoms' charges, and gives any maximum of the density on a bond between two like atoms of a non-metal or metalloid to those atoms.", "Electrons between the atoms, as in an electride, count as an atom's unless the density has a maximum there.", "The values leave out spin–orbit coupling."], "values": {"mean_charges_e": {"Nb": 1.35, "W": 0.74, "Ir": -1.04}, "mean_basin_volumes_Å3": {"Nb": 11.8, "W": 14.1, "Ir": 17.7}}, "structure": {"cell": {"a": 3.968, "c": 3.896}, "sites": [["Nb", "1a", 0, 0, 0], ["W", "1c", 0.5, 0.5, 0], ["Ir", "2e", 0, 0.5, 0.5]], "relaxed_in": "r²SCAN", "starting_structure": "a calculated one from the Alexandria database"}, "ground_state": {"method": "r²SCAN", "program": "our DFT code", "energy_above_hull_meV_per_atom": 56, "magnetic_order": "none"}, "run_times": {"this_property": ["Our DFT code, r²SCAN single point with Bader charges (4 atoms, 3,528 k-points): 16 s on 4 vCPUs (AMD EPYC)."]}}